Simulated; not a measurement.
{"formula": "BaSrPd4Ge2", "space_group": "P-6m2", "property": "plasma frequency and Fermi velocity", "method": {"name": "r²SCAN", "program": "The DFT code and BoltzTraP2 26.3.1", "known_error": "In our tests on 28 metals, its plasma frequencies missed the measured ones by 13% in the median and were mostly too high, most of all in the magnets Fe and FeSn, at 1.7 and 2.6 times the measured."}, "notes": ["BoltzTraP2 interpolated the bands from 637 irreducible k-points. The sums over the Fermi surface are at 300 K, without spin–orbit coupling. The plasma frequency is Drude's, unscreened. All electrons are taken to have one mean free path λ, which isn't calculated. Correlations that make electrons heavier are left out."], "values": {"plasma_frequency_eV": 5.7, "rms_fermi_velocity_1e5_m_per_s": 7.34, "resistivity_times_mean_free_path_1e-16_ohm_m2": 12.1, "lowest_plasma_frequency_eV": 0.96, "highest_plasma_frequency_eV": 6.95, "resistivity_times_mean_free_path_along_best_axis_1e-16_ohm_m2": 8.2, "resistivity_times_mean_free_path_along_worst_axis_1e-16_ohm_m2": 249}, "structure": {"cell": {"a": 4.391, "c": 10.84}, "sites": [["Ba", "1a", 0, 0, 0], ["Sr", "1d", "1/3", "2/3", 0.5], ["Pd", "2g", 0, 0, 0.3043], ["Pd", "2h", "1/3", "2/3", 0.2121], ["Ge", "2i", "2/3", "1/3", 0.2583]], "relaxed_in": "r²SCAN", "starting_structure": "a calculated one from the Open Quantum Materials Database"}, "ground_state": {"method": "r²SCAN", "program": "dft", "energy_above_hull_meV_per_atom": 60, "magnetic_order": "none"}, "notes_on_the_results": {"notes": ["The plasma frequency is 6.95 eV in the ab plane and 0.96 along c, with a root mean square of 5.70. On their own k-mesh, these sums have 0.52 states per eV and atom at the Fermi level.", "The resistivity times λ is 8.20 × 10⁻¹⁶ Ω m² in the ab plane and 249 along c, with a harmonic mean of 12.1."]}, "run_times": {"this_property": ["r²SCAN single point with band energies, 2 runs (8 atoms, 324 k-points): 24 s (bands at 48 k-points) and 34 s (bands at 108 k-points) on 4 vCPUs (AMD EPYC).", "r²SCAN single point with band energies, 5 runs (8 atoms, 324 k-points): from 21 s (bands at 320 k-points) to 33 s (bands at 240 k-points) on 16 vCPUs, summing to 2.2 min.", "BoltzTraP2, band interpolation and Boltzmann transport, 4 runs (8 atoms, 6 bands): from 6 s (240 irreducible k-points) to 10 s (637 irreducible k-points) on 4 vCPUs (AMD EPYC), summing to 33 s.", "Together these used 42 vCPU-minutes."]}}